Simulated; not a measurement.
{"formula": "ErAgPb", "space_group": "P-62m", "property": "surface energy and work function", "of": {"face": "(1 0 -1 0)", "terminations": ["Pb, with Er at 0.60 Å beneath it as cut", "Ag, with ErAgPb at 1.60 Å beneath it as cut"]}, "method": {"name": "r²SCAN on a slab", "program": "our DFT code", "known_error": "In our r²SCAN tests, work functions were 0.2 eV too low on average and up to 0.7 (37 faces of 16 crystals), and five elements' mean surface energies within 21% of measurement; compounds' are untested."}, "notes": ["The surface stress is rough: in our test on one face of a metal, it went from 0.8 to 1.9 N/m with the mesh and the thickness.", "The cut breaks 17.9 Er–Ag (3.31 to 3.56 Å), 9.0 Ag–Pb (2.86 Å), 9.0 Er–Pb (3.16 to 3.18 Å) and 6.0 Er–Er (3.85 Å) bonds per nm², for the two new faces together.", "The slab's two sides differ, so its energy and stress are their means, and any pair of numbers is in the order of the terminations.", "The slab is bare and stoichiometric. A learned potential (PET-OMat) chose its cut and starting positions, from which r²SCAN relaxed it, with its middle held. A reconstruction may have been missed, and no other thickness was tried.", "The values leave out spin–orbit coupling.", "The remaining notes are on the crystal's structure and ground state.", "A real form can lie above another if it is made at high pressure or temperature. DFT can also misrank two forms, as r²SCAN puts rutile above anatase, and hcp Co above bcc.", "Er is calculated as trivalent, with its 4f electrons held in the core, so their moment and levels are left out. Its PAW file is pslibrary's, regenerated with an added f projector that was set by agreement with VASP.", "The ground state's values with spin–orbit coupling are our DFT code's without it, plus the changes that VASP finds in r²SCAN, since our DFT code can't add it with our PAW files that hold 4f electrons in the core."], "caution": "Some of these results are doubtful; see the notes after them.", "structure": {"cell": {"a": 7.456, "c": 4.486}, "sites": [["Er", "3f", 0.4267, 0, 0], ["Ag", "3g", 0.7527, 0, 0.5], ["Pb", "1a", 0, 0, 0], ["Pb", "2d", "1/3", "2/3", 0.5]], "relaxed_in": "r²SCAN", "starting_structure": "a calculated one from the Materials Project", "slab": {"atoms": 18, "thickness_A": 12.9, "surface_cell": {"a": 4.49, "b": 7.46, "gamma": 90.0}}}, "values": {"mean_surface_energy_J_per_m2": 1.09, "work_function_eV": [4.23, 4.29], "mean_tensile_surface_stress_averaged_over_directions_N_per_m": 0.7, "outer_atoms_move_out_from_slab_middle_A": [{"Pb": 0.07}, {"Ag": -0.4}]}, "ground_state": {"method": "r²SCAN", "program": "our DFT code", "energy_above_hull_meV_per_atom": 23, "magnetic_order_without_4f_moments": "none"}, "notes_on_the_results": {"notes": ["Relaxing moves Ag atoms by up to 1.0 Å, so the values are of a face that has rearranged, and may no longer end as it was cut.", "Another cut of this face gives 1.1 J/m², as the mean of its two sides.", "Another cut of this face gives 1.06 J/m².", "The remaining notes are on the crystal's structure and ground state.", "The crystal lies 23 meV per atom above another structure of this formula, one built by analogy with a form of HoAgPb, in space group P6_3mc."]}, "run_times": {"this_property": ["The learned potential PET-OMat, first guess at the structure, which DFT may not use (9 atoms): 10 s on 4 vCPUs (Intel Xeon).", "The learned potential PET-OMat, screening and relaxations of candidate slabs, 3 runs (at most 112 atoms): from 41 s (1 face) to 5.2 min (11 faces) on 16 vCPUs (AMD EPYC), summing to 7.3 min.", "Our DFT code, r²SCAN relaxation in a fixed cell, 6 runs (cell with vacuum): from 24 s (27 atoms, 25 k-points, 4 steps) to 22 min (72 atoms, 15 k-points, 13 steps) on 16 vCPUs (Intel Xeon), summing to 28 min.", "Our DFT code, r²SCAN single point, 8 runs: from 48 s (18 atoms, 616 k-points) to 9.3 min (72 atoms, 28 k-points, cell with vacuum) on 16 vCPUs, summing to 21 min.", "Our DFT code, r²SCAN single point, 3 runs (9 atoms): from 65 s (960 k-points) to 4.6 min (1,127 k-points) on 4 vCPUs (Intel Xeon), summing to 9.7 min.", "Together these used 16 vCPU-hours.", "These runs were for 6 cuts of its faces together."]}}